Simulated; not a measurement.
{"formula": "NiPd4Cu4", "space_group": "I4/mmm", "property": "magnetic ground state among collinear orders", "method": {"name": "r²SCAN", "program": "dft", "known_error": "On metals of V to Ni other than oxides and halides in our tests, it told rightly whether a magnet has a net moment or is an antiferromagnet in 82 of 96, made strong magnets' net moments 14% too large on average, and gave moments to 13 of 22 that have no magnetic order. Its competing phases and elements may have used any of our builds. Put on one zero, their energies agreed within 0.13 meV per atom in nine of ten, but about one magnetic run in fifty ended in another state."}, "notes": ["The moments are spins alone, and a site's is that within a sphere whose radius is about 0.4 of its atom's shortest bond.", "Plain r²SCAN's moments in the antiferromagnetic metals that we tested were about right where the measured ones are large, but 1 to 2 μB too high where those are about 2 μB or less. Plain r²SCAN also gives moments, small or large, to many metals that have no magnetic order."], "caution": "Some of these results are doubtful; see the notes after them.", "values": {"magnetic_order": "antiferromagnetic", "kind_of_order_is_decided_in_this_method": true, "net_moment_μB_per_formula_unit": 0.0, "site_moments_μB": {"Ni": [0.94, -0.94]}, "list_of_orders": [{"order": "spins opposed in none of the Ni–Ni pairs at 3.81 Å and 1/4 at 5.86 Å", "energy_meV_per_magnetic_atom": -4.6}, {"order": "parallel spins", "energy_meV_per_magnetic_atom": 0}, {"order": "the ground state's order (spins opposed in none of the Ni–Ni pairs at 3.81 Å and all at 5.86 Å)", "energy_meV_per_magnetic_atom": 1.4}, {"order": "spins opposed in all of the Ni–Ni pairs at 3.81 Å and half at 5.86 Å", "energy_meV_per_magnetic_atom": 16.8}]}, "structure": {"cell": {"a": 7.841, "c": 3.813}, "sites": [["Ni", "2a", 0, 0, 0], ["Pd", "8i", 0.3205, 0, 0], ["Cu", "8h", 0.3374, 0.3374, 0]], "relaxed_in": "r²SCAN", "starting_structure": "a calculated one from the Alexandria database"}, "ground_state": {"method": "r²SCAN", "program": "dft", "energy_above_hull_meV_per_atom": 44}, "notes_on_the_results": {"notes": ["By their coarse meshes of k-points, the list's energies can be several meV off.", "Spins are parallel out to 3.81 Å, and opposed in all of the Ni–Ni pairs at 5.86 Å and in none at 7.63 Å. The spins form alternating (100) layers, 3.9 Å apart.", "This is the lowest state found from six collinear starts. The list's distances and energies, per Ni, are from rougher runs with fewer k-points, on the structure relaxed from parallel spins. With the full k-points, and relaxed only where that promised a gain, this state lies 5.1 meV per Ni below parallel spins. Relaxing this order promised next to no gain, so its structure is the one to which the parallel start relaxed. The order that is lowest in the list ends 1.9 meV per Ni above this one. The list leaves out further states, from +28 up."]}}